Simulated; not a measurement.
{"fragment": "TaNI3", "formula": "TaNI3", "face": "ε-TaN(10-11)", "about": "Part of a network of reactions for the thermal atomic layer deposition of TaN on itself. The slab was cut from the crystal at rev-vdW-DF2's lattice (a = 5.210, c = 2.913 Å), and is 9.2 Å thick, with its lowest 58% of atoms held and N outermost. In rev-vdW-DF2 it had the lowest surface energy of 12 endings with the film's own formula, of 4 low-index faces that aren't polar, each in its smallest cell. In rev-vdW-DF2's tests of this slab with Cl, CO and an adatom, a finer k-mesh than the energies' moved an energy of adsorption by up to 0.02 eV (0.7%), a wider cell (where the site was the same) by 0.006 eV (0.3%), and more held layers by 0.03 eV (1.1%), where the percentages are of those energies' mean size. Vibrations are taken on a rigid slab, so by the reduced mass the stretch of a bond to one of its N, other than H's, can be a quarter or more too low. The film is taken to be this form of the crystal, though it may grow in another, or be amorphous.", "method": "Plane-wave PAW DFT. rev-vdW-DF2 made the structures and vibrations, from starts that learned potentials proposed, and r²SCAN+rVV10, optB88-vdW and RPBE are single points on those structures. optB88-vdW is close kin to rev-vdW-DF2, so their agreement shows little, and RPBE has no dispersion, so it binds large fragments too weakly. A star marks what is adsorbed. Each fragment is alone in its cell on a clean face, where a film that grows is crowded and rough. Energies are electronic, with no zero-point energy unless they say so. The slab is Ta48N48, with its lowest 56 atoms held, in a cell of 1.12 nm² by 27.5 Å, with a dipole correction. Its k-mesh is 2×2 shifted for structures and 3×3 shifted for energies, which are extrapolated from a Gaussian smearing of 0.2 eV. Each energy had a search for lower electronic states. rev-vdW-DF2's also tested for a magnet, and the other methods have spin only where it found one. Free molecules and solids were relaxed in rev-vdW-DF2 too, in cells and meshes of their own, and each method has one cutoff for them and the slab. Atoms count as bonded within 1.22 times the sum of their covalent radii plus 0.1 Å, and hollows of different stacking aren't told apart. Wavenumbers are with the slab held still, so by the reduced mass the stretch of a bond to one of its atoms is too low, by up to about half where that atom is much the lighter.", "search": "The learned potential PET-MAD relaxed 112 starts, which were made by docking it at random sites. It then tried 96 changes to the lowest. Another learned potential relaxed 144 more starts. DFT relaxed 4 of the proposed structures. Its state came from none of those searches' starts, but from a second search or a saddle's descent.", "known_errors": ["Against 9 binding energies of H, O and small molecules on Ru, Rh and Ir, derived from measurements, the mean absolute error was 0.33 eV (29% of the mean size) in rev-vdW-DF2, 0.49 (43%) in r²SCAN+rVV10, 0.33 (29%) in optB88-vdW and 0.29 (25%) in RPBE. In rev-vdW-DF2, all of them were too strong. RPBE's error is mostly that of NH₃ and two alkanes, which it binds too weakly or not at all. In rev-vdW-DF2, 7 differences between them of over 0.2 eV (0.61 on average) were 25% off, and 100% had the right sign. So rev-vdW-DF2 missed our pass mark (0.2 eV and 25%, with differences under 50% off and 85% right in sign). Trends between faces are barely tested. No measured case had a halogen, a precursor or a large ligand, or was on Mo or a compound.", "In all 26 whole reactions that were checked against tabulated enthalpies (of metal halides, carbonyls and RuO₄), all four methods put the way from the gaseous precursor to the film too far uphill, by a mean 1.6 to 1.9 eV a molecule (47% to 57% of the mean size). Their spread doesn't show this error, and how it's shared among the steps is unknown.", "A random 75 early fragments were searched again, about three times as hard and from another seed. In rev-vdW-DF2 that found a state over 0.1 eV lower (3% of a mean formation energy) in 6 of them, by at most 0.8 eV. The larger ones among them had had about 50 to 65 starts on PET-MAD, where later ones have 112."], "first_starts_that_became_something_else_on_PET-MAD": {"TaNI2* + I*": 66, "TaNI* + 2 I*": 12}, "formation_energy_eV": {"reaction": "Ta(solid) + 3 HI(g) + NH3(g) → TaNI3* + 3 H2(g)", "rev-vdW-DF2": -7.64, "r²SCAN+rVV10": -8.16, "optB88-vdW": -8.02, "RPBE": -5.94, "range": "2.22 eV, 30% of their mean size (0.52 eV without RPBE)", "signs": "agree"}, "in_rev-vdW-DF2": {"bonded": "Ta to 1 N and 2 Ta; I to 1 Ta; I to 2 Ta; N to 2 Ta", "bonds_to_the_slab_Å": {"Ta1–N(s)": [2.01], "Ta1–Ta(s)": [2.93, 3.15], "I2–Ta(s)": [2.89], "I4–Ta(s)": [2.87, 3.15], "N5–Ta(s)": [2.08, 2.23]}, "own_bonds_Å": {"Ta1–I2": 2.77, "Ta1–I3": 2.72, "Ta1–I4": 3.26, "Ta1–N5": 1.86}, "bader_charge_e": -0.96, "bader_charges_e": {"Ta1": 1.89, "I2": -0.44, "I3": -0.5, "I4": -0.46, "N5": -1.44}, "work_function_eV": {"clean": 4.28, "with_it": 4.69}, "d_band_centre_of_the_bonded_atoms_when_clean_eV": 0.88, "largest_move_of_a_slab_atom_Å": 0.11, "wavenumbers_cm-1": "21 24 34 39 62 73 99 110 116 145 168 206 269 419 823", "poses_and_their_eV_above_it_on_the_structures_mesh": [["Ta to 1 N and 2 Ta; I to 1 Ta; I to 2 Ta; N to 2 Ta", 0.0], ["Ta to 2 N and 4 Ta; I to 2 Ta; I to 3 Ta; N to 2 Ta", 0.08], ["Ta to 2 N and 4 Ta; I to 3 Ta; I to 2 Ta; N to 2 Ta", 0.08]], "structure_Å": "Ta1 0.00 0.00 1.61; I2 -1.92 -1.89 2.25; I3 0.44 0.82 4.17; I4 3.18 -0.71 1.79; N5 -0.42 1.53 0.65; Ta(s) 0.22 0.56 -1.26; Ta(s) -1.07 -2.07 -0.50; N(s) 0.66 -1.10 0.06; Ta(s) 2.19 -2.11 -0.85; Ta(s) 4.36 0.55 -0.50; Ta(s) -1.03 3.16 -0.48"}, "doubts": ["Some of these results are doubtful; see the notes after them."], "notes_on_the_results": {"doubts": ["In DFT 1 of its 4 starts didn't stay whole, and the lowest of those became TaNI2* + I*, so this minimum may be a high and short-lived one, whose energy is no guide to how strongly the face binds it."]}, "run_times": ["a search for a fragment's poses with the learned potential PET-MAD (101 atoms): 571 s on 16 vCPUs (AMD EPYC).", "relaxations with a learned potential, and not DFT (101 atoms): 24 s on one shared H100.", "rev-vdW-DF2 relaxation of a slab, 5 runs (96 to 101 atoms): 72 to 389 s each on 16 vCPUs (AMD EPYC, Intel Xeon).", "rev-vdW-DF2 single point on a slab, with a search for lower electronic states, 4 runs (96 to 101 atoms): 88 to 2,280 s each on 16 vCPUs (AMD EPYC, Intel Xeon).", "r²SCAN+rVV10 single point on a slab, with a search for lower electronic states, 2 runs (96 to 101 atoms): 280 to 618 s each on 16 vCPUs (AMD EPYC, Intel Xeon).", "optB88-vdW single point on a slab, with a search for lower electronic states, 2 runs (96 to 101 atoms): 118 to 127 s each on 16 vCPUs (AMD EPYC, Intel Xeon).", "RPBE single point on a slab, with a search for lower electronic states, 2 runs (96 to 101 atoms): 103 to 179 s each on 16 vCPUs (Intel Xeon).", "rev-vdW-DF2 force constants of an adsorbate by finite differences in the DFT code (101 atoms): 739 s on 16 vCPUs (AMD EPYC)."]}